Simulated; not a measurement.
{"step": "CoH(PF3)4* → Co(PF3)4* + H*", "covered_by": "I*, 7 in the cell, or 4.7 a nm²", "face": "CoSi₂(111)", "about": "Part of a network of reactions for the thermal atomic layer deposition of CoSi2 on itself. The slab was cut from the crystal at rev-vdW-DF2's lattice (a = 5.349 Å), and is 10.7 Å thick, with its lowest 50% of atoms held and Si outermost. In rev-vdW-DF2 it had the lowest surface energy of 18 endings of 9 low-index faces that aren't polar, each in its smallest cell, at chemical potentials midway between those of the film's equilibria with its two neighbouring solids. In rev-vdW-DF2's tests of this slab with Cl, CO and an adatom, a finer k-mesh than the energies' moved an energy of adsorption by up to 0.02 eV (1.6%), a wider cell (where the site was the same) by 0.01 eV (1.2%), and more held layers by 0.09 eV (7.5%), where the percentages are of those energies' mean size.", "method": "Plane-wave PAW DFT in our DFT code. rev-vdW-DF2 made the structures and vibrations, from starts that learned potentials proposed, and r²SCAN+rVV10, optB88-vdW and RPBE are single points on those structures. optB88-vdW is close kin to rev-vdW-DF2, so their agreement shows little. RPBE has no dispersion, so it binds large fragments too weakly, to the slab and to each other. A star marks what is adsorbed. Energies are electronic, with no zero-point energy unless they say so. PET-MAD ran with D3 dispersion. The slab is Co48Si96, with its lowest 72 atoms held, in a cell of 1.49 nm² by 32.5 Å, with a dipole correction. Its k-mesh is 2×2 shifted for structures and 3×3 shifted for energies, which are extrapolated from a Gaussian smearing of 0.2 eV. Each energy had a search for lower electronic states. rev-vdW-DF2's also tested for a magnet, and the other methods have spin only where it found one. In a bond or a structure the slab's atoms are marked (s) and the layer's (l), and z is from the slab's highest atom under the layer alone. Atoms count as bonded within 1.22 times the sum of their covalent radii plus 0.1 Å, and hollows of different stacking aren't told apart. Wavenumbers are with the slab held still, so by the reduced mass the stretch of a bond to one of its atoms is too low, by up to about half where that atom is much the lighter. The layer is held still too, so the stretch of a heavy atom's bond to one of its light atoms can be several times too low. The layer's copies are spectators, and whatever the equation names is added to them. Every structure has that same count, which stay whole on the slab but are arranged anew, and its energy is taken against the layer alone, as its own search arranged it, which needn't be the lowest way. What is added can squeeze the spectators into the rest of a small cell, which can cost more than on a wide face at this coverage. Only a metal atom that is added, bare or in a complex, may bond to spectators, and not if one of its ligands is their like. Any other bond to one counts as another species, and so as another step. Whether such a layer would form, or last at a process's temperature, isn't tested here. Each reactant and product is at its lowest found, in a cell of its own with the whole layer. But CoH(PF3)4* was sought by landing the free molecule, so a lower form may lie behind a barrier. A path may pass through such a form, and the values still count from the given one.", "the_layer_alone_in_rev-vdW-DF2": {"copies_by_their_bonds": {"I to 1 Co and 1 Si": 7}}, "search": "The learned potential PET-MAD began 18 scans and 40 guesses with the bonds half made, tried tops in 80 further arrangements of the spectators, and refined the lowest. DFT tried 3 of its lowest paths, and a lower one may exist. Moves between sites, of the spectators too, are taken to be faster than the step.", "known_errors": ["Against 15 barriers of small molecules on Ru, Rh, Ir and NiAl, derived from measurements (three are those of functionals that match molecular beams, one of them RPBE), the mean absolute error was 0.41 eV (46% of the mean size) in rev-vdW-DF2, 0.50 (55%) in r²SCAN+rVV10, 0.35 (39%) in optB88-vdW and 0.16 (18%) in RPBE. On average rev-vdW-DF2 put the 7 from the gas 0.56 eV (77%) too low, the 5 splittings on the surface 0.29 eV (31%) too low and the 3 recombinations 0.28 eV (22%) too high. In rev-vdW-DF2, 29 differences between them of over 0.2 eV (0.87 on average) were 58% off, and 86% had the right sign. So rev-vdW-DF2 missed our pass mark (0.2 eV and 25%, with differences under 50% off and 85% right in sign). RPBE met it. Trends between faces are barely tested. No measured case had a halogen, a precursor or a large ligand, or was on Mo or a silicide.", "In all 26 whole reactions that were checked against tabulated enthalpies (of metal halides, carbonyls and RuO₄), all four methods put the way from the gaseous precursor to the film too far uphill, by a mean 1.6 to 1.9 eV a molecule (47% to 57% of the mean size). Their spread doesn't show this error, and how it's shared among the steps is unknown.", "That check is of clean faces. Among spectators only two values were checked, water's binding among O on Ru and CO's barrier to burning among O on Rh (with 0.44 of a layer, against the measured 0.5), and the mean absolute error was 0.18 eV (20% of the mean size) in rev-vdW-DF2, 0.33 (37%) in r²SCAN+rVV10, 0.18 (21%) in optB88-vdW and 0.27 (30%) in RPBE. These are too few for a pass.", "A lower arrangement may exist. A fragment that is no step's reactant has seldom had such a start.", "Of 161 random states and tops on covered faces, a search twice as long from another seed found one lower by over 0.1 eV for 29 (18%), by 1.12 eV at most, and only a higher one for 25. It found one for 1 of the 2 that had none.", "In 14 random cases with no spin in the narrower cells, VASP's r²SCAN+rVV10 gave the saddles' heights over their two ends within 0.008 eV of this program's on average (1.0% of their mean size), and 0.04 eV at worst."], "outcome": "The top is a saddle that was converged on DFT's forces, with a negative curvature along its mode. DFT relaxations from its two sides gave the structures before and after it. Those could stop at 0.05 eV/Å, so either may be a shelf and no true minimum.", "top_above_the_reactants_eV": {"covered": {"rev-vdW-DF2": 0.76, "r²SCAN+rVV10": 0.84, "optB88-vdW": 0.67, "RPBE": 1.85, "range": "1.18 eV, 115% of their mean size (0.17 eV without RPBE)"}, "clean": {"rev-vdW-DF2": 0.88, "r²SCAN+rVV10": 0.97, "optB88-vdW": 0.88, "RPBE": 1.32}}, "top_above_the_free_molecule_eV": {"covered": {"rev-vdW-DF2": 0.28, "r²SCAN+rVV10": 0.27, "optB88-vdW": -0.01, "RPBE": 2.13, "range": "2.14 eV, 318% of their mean size (0.29 eV without RPBE)", "signs": "too near zero to tell"}, "clean": {"rev-vdW-DF2": 0.33, "r²SCAN+rVV10": 0.36, "optB88-vdW": 0.13, "RPBE": 1.59}}, "rise_of_the_top_from_the_clean_face_eV": {"rev-vdW-DF2": -0.05, "r²SCAN+rVV10": -0.09, "optB88-vdW": -0.15, "RPBE": 0.53, "range": "0.68 eV, 332% of their mean size (0.10 eV without RPBE)", "signs": "differ, but only by RPBE's"}, "rates": {"about": "By transition-state theory, at kT/h over the highest in free energy of the top and the two sides, with no tunnelling, diffusion or count of equivalent paths. Where two fragments meet, a constant is per site, and is to be multiplied by both coverages. The adsorbate's atoms vibrate harmonically on a rigid slab, with imaginary modes and those under 50 cm⁻¹ raised to that, which understates the entropy of what is loosely bound. They leave out the layer's own vibrations and the entropy of its arrangements. The products apart have no energy here, so no rise to them is counted.", "°C": [200, 300, 400], "forward": {"rev-vdW-DF2_zero_point_change_to_the_top_eV": -0.13, "rev-vdW-DF2_prefactor_over_the_top_at_300_°C_per_s": "1.3e+12", "log10_rate_constant_per_s": {"rev-vdW-DF2": [5.3, 6.5, 7.4], "r²SCAN+rVV10": [4.4, 5.8, 6.8], "optB88-vdW": [6.2, 7.3, 8.1], "RPBE": [-6.3, -3.1, -0.7], "range": [12.5, 10.4, 8.8], "range_without_RPBE": [1.8, 1.5, 1.3]}}, "from_the_gas": {"about": "Of an ideal gas that is trapped at every collision, and then either leaves or takes this step, on 15 sites a nm². It assumes a free way to where the path begins, which may be a ready hole in the layer, so the real chance may be orders of magnitude lower.", "collisions_per_site_and_s_at_10_Pa": [4000.0, 3600.0, 3300.0], "log10_chance_per_collision_if_the_way_in_is_free": {"rev-vdW-DF2": [-8.0, -7.4, -7.0], "r²SCAN+rVV10": [-7.8, -7.3, -6.9], "optB88-vdW": [-4.8, -4.8, -4.7], "RPBE": [-27.6, -23.6, -20.8], "range": [22.8, 18.8, 16.1], "range_without_RPBE": [3.2, 2.6, 2.3]}}}, "in_rev-vdW-DF2": {"apart": {"CoH(PF3)4*": "it lies clear of the slab"}, "along_the_path": {"before": {"eV_against_the_top_on_the_structures_mesh": -0.66, "parting_Co1–H18_Å": 1.48, "bonded": "it lies clear of the slab"}, "top": {"eV_against_the_top_on_the_structures_mesh": 0.0, "parting_Co1–H18_Å": 1.99, "bonded": "H to 1 Si"}, "after": {"eV_against_the_top_on_the_structures_mesh": -0.35, "parting_Co1–H18_Å": 3.49, "bonded": "H to 1 Si"}}, "at_the_top": {"bonds_to_the_slab_Å": {"H18–Si(s)": [1.83]}, "own_bonds_Å": {"Co1–P3": 2.07, "F2–P3": 1.58, "P3–F4": 1.59, "P3–F5": 1.59, "Co1–P7": 2.08, "F6–P7": 1.58, "P7–F8": 1.58, "P7–F9": 1.58, "Co1–P11": 2.07, "F10–P11": 1.59, "P11–F12": 1.58, "P11–F13": 1.59, "Co1–P15": 2.07, "F14–P15": 1.59, "P15–F16": 1.59, "P15–F17": 1.58}, "bader_charge_e": -0.64, "bader_charges_e": {"Co1": 0.02, "F2": -0.83, "P3": 2.29, "F4": -0.8, "F5": -0.8, "F6": -0.79, "P7": 2.37, "F8": -0.79, "F9": -0.79, "F10": -0.8, "P11": 2.29, "F12": -0.83, "F13": -0.8, "F14": -0.8, "P15": 2.3, "F16": -0.8, "F17": -0.83}, "work_function_eV": {"the_layer_alone": 4.49, "with_it": 5.12}, "wavenumbers_cm-1": "713i 25 27 33 38 47 48 54 56 63 73 81 89 91 92 99 175 176 178 207 209 210 215 225 226 320 336 338 339 345 347 363 365 380 381 394 489 491 492 500 706 723 772 773 779 784 786 789 792 801 819 839 841 857", "to_the_nearest_spectators_Å": ["F2–I(l) 3.27", "F17–I(l) 3.34", "F12–I(l) 3.43"], "structure_Å": "Co1 0.00 0.00 4.09; F2 -1.51 2.55 2.76; P3 -1.09 1.76 4.06; F4 -2.51 1.80 4.78; F5 -0.48 3.01 4.84; F6 0.65 1.13 6.99; P7 0.04 -0.08 6.17; F8 -1.32 -0.20 6.97; F9 0.82 -1.24 6.90; F10 2.96 -0.96 4.62; P11 2.06 0.16 3.94; F12 2.88 0.26 2.59; F13 2.76 1.40 4.67; F14 -2.43 -1.96 4.52; P15 -0.96 -1.83 3.94; F16 -0.35 -3.06 4.75; F17 -1.22 -2.61 2.60; H18 -0.07 0.00 2.10; Si(s) -0.12 -0.03 0.27; I(l) -4.16 4.33 2.05; I(l) -4.17 -4.06 2.02; I(l) 5.74 -1.54 2.01"}}, "notes": ["In RPBE the reactant lies above the free molecule at this structure, so barriers and rates from that state mean little there."], "run_times": ["a search for a fragment's layers with the learned potential PET-MAD (158 atoms): 3,680 s on 16 vCPUs (AMD EPYC).", "anneals by molecular dynamics, and relaxations with a learned potential, and not DFT (151 atoms): 76 s on one shared H100.", "relaxations with a learned potential, and not DFT (151 atoms): 1 s on one shared H100.", "rev-vdW-DF2 relaxation of a slab in our DFT code, 4 runs (151 atoms): 93 to 141 s each on 16 vCPUs (AMD EPYC).", "rev-vdW-DF2 single point on a slab in our DFT code, with a search for lower electronic states, 3 runs (151 atoms): 92 to 1,380 s each on 16 vCPUs (Intel Xeon).", "a search for a fragment's poses with the learned potential PET-MAD (162 atoms): 2,260 s on 16 vCPUs (Intel Xeon).", "a search for a step's saddles with the learned potential PET-MAD, 2 runs (162 to 169 atoms): 1,853 to 2,178 s each on 16 vCPUs (AMD EPYC, Intel Xeon).", "a search for a fragment's poses among spectators with the learned potential PET-MAD (169 atoms): 868 s on 16 vCPUs (AMD EPYC).", "rev-vdW-DF2 search for a saddle and its ends in our DFT code, with the learned potential PET-MAD choosing the steps (169 atoms): 1,791 s on 16 vCPUs (AMD EPYC).", "r²SCAN+rVV10 single point on a slab in our DFT code, with a search for lower electronic states, 2 runs (151 to 169 atoms): 357 to 531 s each on 16 vCPUs (AMD EPYC).", "optB88-vdW single point on a slab in our DFT code, with a search for lower electronic states, 2 runs (151 to 169 atoms): 97 to 112 s each on 16 vCPUs (AMD EPYC).", "RPBE single point on a slab in our DFT code, with a search for lower electronic states, 2 runs (151 to 169 atoms): 102 to 146 s each on 16 vCPUs (AMD EPYC, Intel Xeon).", "a run of our DFT code that needed more memory (169 atoms): 717 s on 16 vCPUs (Intel Xeon).", "rev-vdW-DF2 single point on a slab in our DFT code, with a search for lower electronic states (169 atoms): 410 s on 32 vCPUs (AMD EPYC).", "rev-vdW-DF2 force constants of an adsorbate by finite differences in our DFT code, 3 runs (169 atoms): 1,281 to 1,716 s each on 16 vCPUs (AMD EPYC, Intel Xeon)."]}